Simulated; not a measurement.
{"formula": "BaGa2Si2O8", "space_group": "C2/c", "property": "point defect", "of": {"defect": "P on Si's site", "site": ["Si", "8f", 0.0766, 0.3621, 0.5204]}, "method": {"name": "r²SCAN supercell at one k-point, searched from several starting structures in PBEsol, corrected for its size, and set against HSE06's band edges", "program": "VASP 6.6.1, with our DFT code for the band edges and the permittivity, and pydefect 0.10.1 for the correction", "known_error": "Twenty donors' levels were 0.15 eV from measured ones on average, but the seven deeper than 0.1 eV were 0.4 off and the worst 1.4; formation energies were 0.5 eV off for Schottky and Frenkel pairs, nearly all in halides, and a like calculation of neutral oxygen vacancies was 0.8 eV off."}, "notes": ["Charges from +1 to −1 were calculated, in a supercell of 104 atoms whose images lie 12.0 Å apart. There, at one mean-value k-point, away from Γ, VASP relaxed twelve defect structures with PBEsol, and then, with r²SCAN, the best at each charge that the defect held. A relaxation stops, often at its first step in the second functional, once it is predicted to gain under 4 meV more in the first or 8 meV in the second, and that gain is counted. One that runs out of steps may have up to 50 meV left. The size correction (after Kumagai and Oba) uses a static permittivity of 6.3 to 9.7 by axis. Of two sites it is on the one that is lowest at a charge of +1, by 0.07 eV in PBEsol. Its other charges were started only there, and on another site its levels may differ.", "The remaining notes are on the crystal's structure and ground state.", "A real form can lie above another if it is made at high pressure or temperature. DFT can also misrank two forms, as r²SCAN puts rutile above anatase, and hcp Co above bcc.", "The gap in r²SCAN is typically 20 to 30% too narrow, by our tests."], "caution": "Some of these results are doubtful; see the notes after them.", "values": {"host_band_gap_eV": 6.0, "stable_charges": null, "transition_levels": [{"charges": "+1/0", "above_valence_band_eV": null, "below_conduction_band_eV": null}, {"charges": "0/-1", "above_valence_band_eV": null, "below_conduction_band_eV": null}], "formation_energy_with_fermi_level_at_valence_band_top_eV": {"+1": -3.57, "0": null, "-1": 6.66}, "formation_energy_with_fermi_level_in_mid_gap_eV": -0.57, "growth_for_these_energies": {"favours_the_defect": "most", "chemical_potentials_from_elements_at_0_K_eV": {"P": -0.82, "Si": -2.42}, "in_equilibrium_with": ["solid Ga₂O₃ from the Materials Project", "solid GaP from the Materials Project", "solid SiO₂ from the Materials Project", "solid Ba₃(PO₄)₂ from the Materials Project"]}, "unpaired_electrons": {"+1": 0, "0": 1, "-1": 0}}, "structure": {"cell": {"a": 13.497, "b": 13.243, "c": 8.75, "beta": 100.86}, "sites": [["Ba", "8f", 0.1861, 0.2499, 0.2157], ["Ga", "8f", 0.0762, 0.1239, 0.534], ["Ga", "8f", 0.1301, 0.434, 0.886], ["Si", "8f", 0.0766, 0.3621, 0.5204], ["Si", "8f", 0.1444, 0.0706, 0.9046], ["O", "8f", 0.0447, 0.3676, 0.9917], ["O", "8f", 0.0604, 0.1172, 0.9967], ["O", "8f", 0.1072, 0.2496, 0.4689], ["O", "8f", 0.1159, 0.4308, 0.3894], ["O", "8f", 0.1353, 0.051, 0.3984], ["O", "8f", 0.1376, 0.3838, 0.6951], ["O", "8f", 0.1425, 0.1187, 0.7341], ["O", "8f", 0.2499, 0.1159, 0.0043]], "relaxed_in": "r²SCAN", "starting_structure": "a measured one from the Crystallography Open Database"}, "ground_state": {"method": "r²SCAN", "program": "our DFT code", "energy_above_hull_meV_per_atom": 10, "magnetic_order": "none"}, "notes_on_the_results": {"notes": ["Aligned by the mean electrostatic potential, HSE06's valence-band top lies 0.84 eV below r²SCAN's, and its conduction-band bottom 0.37 eV above r²SCAN's, whose gap is 4.80 eV with the supercell's settings. Unless it is said below, a deep level stays put while those edges move, so its depth changes by that edge's shift.", "The charges' crossing (+1/−1) lies 5.11 eV above the valence-band top.", "At a charge of +1, it has 4 O at 1.53 Å, where Si had 4 O at 1.63 Å. At a charge of −1, it has 4 O at 1.52 to 1.56 Å, where Si had 4 O at 1.63 Å. At a charge of 0 the defect has the localised electron. 36% of its orbital is on one Ga, with 33% in all on three O and 9% on another Ga nearby. The first Ga's 4 bonds to O, of 1.79 to 1.90 Å, lengthen by between 0.07 and 0.18 Å. The Ga moves 0.38 Å relative to those neighbours.", "The following capture's numbers are only for information, and aren't settled, since the energy of one of its two charges isn't. At a charge of 0 the defect can capture a hole from the valence-band top, which frees 4.92 eV. The atoms then move, by 6.4 amu^½ Å in mass-weighted distance, and give 2.30 eV to phonons, so the emission peaks at 2.61 eV. Of that relaxation, 0.40 eV is the correction for the cell's size, mostly for the ions' polarisation beyond it. The motion and its forces are only those within the cell. By the forces that set off that motion, the phonons' mean energy is 54 meV, and so the Huang–Rhys factor is 43. That makes the band 0.83 eV wide at half its height in the cold, and 0.94 eV at 300 K. The two states' parabolas cross 0.74 eV up, which is the classical barrier to capture without light. Any error in HSE06's gap passes into these energies.", "At a charge of +1 at least one starting structure didn't settle, or rearranged the whole cell, and is left out.", "At a charge of 0 the electron is loosely trapped. In our tests such ones came out up to 1.1 eV deeper than in HSE06, so that charge's energy and levels aren't settled.", "These numbers aren't settled, and are only for information. The charges that came out stable are +1, 0 and −1. With the Fermi level at the valence-band top, the formation energy came out at 1.35 eV at a charge of 0. A localised carrier's energy is from an orbital of the distorted cell without it, and moves with its band edge from r²SCAN to HSE06. Counted from the valence-band top, the runs put the level (+1/0) at 4.92 eV and the level (0/−1) at 5.31 eV.", "O₂ is taken as no richer than at 1000 K and 1 bar, and all else is at 0 K. With the Fermi level less than 3.57 eV above the valence-band top its energy is below zero, so it would form until it had pushed the Fermi level back.", "Only the nearest neighbours are listed, so longer bonds may be left out. HSE06 often makes so wide a gap too narrow, by a few tenths of an eV or, in the widest, by over 2 eV, so levels may lie further from one edge or both than is given, and one just inside the true gap may be missed. The edges' error also passes into the formation energies of charged states, and of those with a shallow or localised carrier.", "The remaining notes are on the crystal's structure and ground state.", "The crystal lies 10 meV per atom above another structure of this formula, one built by analogy with a form of BaAl₂Si₂O₈, in space group P2_1/c."]}, "run_times": {"this_property": ["Our DFT code, r²SCAN single point (52 atoms, 18 k-points): 15 s on 16 vCPUs (AMD EPYC).", "Our DFT code, HSE06 single point (52 atoms, 8 k-points): 4.4 min on 32 vCPUs (AMD EPYC).", "Our DFT code, r²SCAN single point with band energies (52 atoms, 30 k-points, bands at 4 k-points): 23 s on 16 vCPUs (AMD EPYC).", "Our DFT code, r²SCAN DFPT Γ-point phonons, permittivity and Born charges with their ground state (52 atoms, 18 k-points, further k-points of its own for the field's response): 5.2 min on 16 vCPUs (Intel Xeon).", "pydefect, finite-size charge corrections, 17 runs: 2 to 3 s each on 4 vCPUs, summing to 38 s.", "Its runs, timed or not, include those on the perfect crystal, and any on an element, but not those behind its hull of competing phases."]}}